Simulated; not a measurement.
{"formula": "Zr3TiF15", "space_group": "C2/c", "property": "relaxed structure and formation energy", "method": {"name": "r²SCAN+U (U = 1.4 eV on Ti)", "program": "dft", "known_error": "On oxides and halides with a U in our tests, it missed measured formation enthalpies by 0.03 eV per atom and volumes by 1% on average. Its competing phases and elements may have used any of our builds. Put on one zero, their energies agreed within 0.13 meV per atom in nine of ten, but about one magnetic run in fifty ended in another state."}, "notes": ["A learned potential took the relaxation's first steps, and DFT finished it. No distortion of lower symmetry was looked for, except any that an order of spins or orbitals brings, so the crystal may be unstable against one.", "The hull is built from a list of measured and predicted phases of these elements, in the same method. Most of those were relaxed by a learned potential and then loosely by DFT, which in a few left the potential's cell as it was.", "The energies of the metals with a U, and of O₂, F₂ and Cl₂, each have a shift that is fitted to measured formation enthalpies.", "In our tests on fluorides of Cr and Co, the method favoured the metal's higher valence by about 0.2 eV per metal atom, which bears on the energy above the hull.", "A label such as Zr1 counts that element's sites, in the structure's order.", "The formation energy is relative to ω-Zr (not its usual form), Ti's fitted energy and F₂'s fitted energy.", "In our tests on five chlorides and bromides, the gap in r²SCAN with a U was up to 1.5 eV too narrow. We have tested no fluoride, whose gap may be several eV too narrow.", "r²SCAN+U can choose the wrong magnetic order, or give one to a crystal that really has none.", "A U can give moments to a compound with one d electron that really has none, as it does the metal SrVO₃, and VO₂, whose ions really pair.", "With a U, an order of the d orbitals can distort a crystal far more than it really does."], "caution": "Some of these results are doubtful; see the notes after them.", "values": {"formation_energy_eV_per_atom": -3.983, "energy_above_hull_meV_per_atom": 0, "band_gap_eV": 1.9, "gap_is_direct": true, "least_direct_gap_eV": 1.9, "density_g_per_cm3": 4.37, "volume_Å3_per_atom": 12.14, "magnetic_order": "ferromagnetic", "kind_of_order_is_decided_in_this_method": false, "net_moment_μB_per_formula_unit": 1.0, "dimensions_of_bonding": 3, "is_polar": false, "nearest_neighbours_Å": {"Ti–F": 1.98, "Zr–F": 2.07}, "neighbours": {"Zr1 and Zr2": "8 F at 2.07 to 2.17 Å [ZrF₈ triangular dodecahedron]", "Ti": "6 F (4 at 1.98 and 2 at 2.02 Å) [TiF₆ octahedron]", "F1 and F5": "2 Zr at 2.10 to 2.12 Å (175 to 176° apart)", "F2, F4 and F6": "1 Ti at 1.98 to 2.02 Å and 1 Zr at 2.13 to 2.17 Å (Ti–F–Zr 151°)", "F3, F7 and F8": "2 Zr at 2.07 to 2.10 Å (147 to 149° apart)"}, "shortest_distances_of_other_pairs_Å": {"Zr–Zr": 4.0}, "lowest_mixture_of_other_formulas": [{"formula": "ZrF4", "space_group": "P2_1/c", "share_of_atoms": 0.789, "formation_energy_eV_per_atom": -4.062, "structure_is_from": "the Materials Project"}, {"formula": "TiF3", "space_group": "C2/c", "share_of_atoms": 0.21, "formation_energy_eV_per_atom": -3.682, "structure_is_from": "the Materials Project"}], "energy_above_that_mixture_meV_per_atom": -1}, "structure": {"cell": {"a": 10.193, "b": 11.935, "c": 7.868, "beta": 105.48}, "sites": [["Zr", "4e", 0, 0.1819, 0.25], ["Zr", "8f", 0.2153, 0.4659, 0.3191], ["Ti", "4e", 0, 0.7507, 0.25], ["F", "4e", 0, 0.4587, 0.25], ["F", "8f", 0.0242, 0.2545, 0.0133], ["F", "8f", 0.1143, 0.0666, 0.1462], ["F", "8f", 0.1431, 0.1332, 0.7803], ["F", "8f", 0.144, 0.1027, 0.4596], ["F", "8f", 0.1447, 0.3639, 0.7747], ["F", "8f", 0.1567, 0.2983, 0.3232], ["F", "8f", 0.1613, 0.4837, 0.0472]], "relaxed_in": "r²SCAN+U (U = 1.4 eV on Ti)", "before_relaxation": {"source": "a guess, made by putting other elements into another crystal's structure, and relaxing or resizing it with learned potentials", "space_group": "R-3c", "cell": {"a": 12.038, "c": 11.033}, "sites": [["Zr", "18e", 0.4303, 0, 0.25], ["Ti", "6a", 0, 0, 0.25], ["F", "18e", 0.7082, 0, 0.25], ["F", "36f", 0.0545, 0.4788, 0.6233], ["F", "36f", 0.0763, 0.1542, 0.1479]]}}, "notes_on_the_results": {"notes": ["The lowest orders that were compared lie within 1 meV per magnetic atom of each other, so in this method the crystal would order only below about 10 K, if at all, unless other pairs of spins couple more strongly.", "The crystal's relaxation began in space group R-3c with 38 atoms in the primitive cell, and didn't keep that symmetry.", "Through its 8 F, each Zr shares corners with 6 Zr and 2 Ti. Through its 6 F, Ti shares corners with 6 Zr.", "Another structure of this formula, one built by analogy with a form of InZr₃F₁₅, in space group R-3c, is level with the crystal, and has nearly the same volume.", "The magnetic order is undecided, since the lowest states are too close to rank with confidence.", "Occupations of the d shells' natural orbitals, out of 1 for each spin, with U = 1.4 eV on Ti: Ti, majority 0.98, 0.18, 0.16, 0.09 × 2 and minority 0.17, 0.16, 0.08 × 2, 0.06.", "The electrons with a U may settle in several states, and this is the lowest that a search found in this cell. The orbitals with a U have less symmetry than the starting structure, and the atoms were free to follow.", "The band gap is direct, at Γ. Both edges of the gap belong to the majority spin."]}, "run_times": {"relaxation_and_ground_state": ["The learned potential PET-MAD, first guess at the structure, which DFT may not use (38 atoms): 12 s on 4 vCPUs (AMD EPYC).", "r²SCAN+U single point (38 atoms, 3×3×3 k-mesh, spin-polarised): 96 s on 4 vCPUs (Intel Xeon).", "r²SCAN+U search for the lowest filling of the orbitals (38 atoms, 2×2×2 k-mesh, spin-polarised, light settings): 3.0 min on 16 vCPUs (AMD EPYC).", "r²SCAN+U search for the lowest filling of the orbitals, 2 runs (38 atoms, 9 k-points, spin-polarised, light settings): 42 s to 7.3 min each on 4 vCPUs (Intel Xeon).", "r²SCAN+U single point, 8 runs (38 atoms): from 21 s (18 k-points, light settings) to 99 s (3×3×3 k-mesh, spin-polarised) on 4 vCPUs (Intel Xeon), summing to 8.1 min.", "r²SCAN+U single point, 14 runs (spin-polarised): from 5 s (38 atoms, 18 k-points, light settings) to 36 s (76 atoms, 8 k-points, light settings) on 16 vCPUs, summing to 4.4 min.", "r²SCAN+U relaxation, 5 runs (38 atoms, spin-polarised): from 14 s (24 k-points, 5 steps) to 2.2 min (96 k-points, 2 steps) on 16 vCPUs, summing to 4.8 min.", "r²SCAN+U single point with band energies, 2 runs (38 atoms, 96 k-points, spin-polarised): 35 s (bands at 10 k-points) and 87 s (bands at 68 k-points) on 16 vCPUs (Intel Xeon).", "Together these used 5.0 vCPU-hours."]}}